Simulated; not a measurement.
{"series": "Core levels after a step on amorphous InGaZnO₄ with 6.9 OH per nm²: first SnL₄ binds at O–H and loses L as HL; and in this step H₂O replaces the grafted group's L with OH, releasing HL", "what_changes": "the ligand L", "about": "These values are gathered from the members' own records, and the series may have further members that aren't given here. A pair of members is compared in the methods that have both. The methods disagree on it if two put it in opposite orders, each by more than any stated margin, and it's otherwise too close to tell if one is within that margin. Signs are counted likewise. A percentage is null where the mean size is within the margin. Agreement between methods doesn't show that they're right.", "quantities": [{"quantity": "Sn 3d5/2 binding energy from the clean face's vacuum level, in eV", "methods_and_checks": ["Plane-wave PAW DFT in VASP 6.6.1, as the difference of total energies with and without a core hole, corrected on a surface for the hole's periodic images. Each functional takes the same structure, which r²SCAN+rVV10 in our DFT code relaxed, mostly from a learned potential's proposal. Each element's binding energies are tied to one measured line, so the functionals' agreement on their size shows little, and it's their changes between members that test them. The runs have a frozen core, and on our test molecules r²SCAN's 2p shifts of Al, Si, P and S were on average 6 to 7% larger than all-electron PySCF's, by up to 0.6 eV, and some metals' were off by as large a share or more. A small shift whose initial- and final-state parts nearly cancel can be off by a larger one. A member with unlike atoms of an element gives the sort that its note names. Unless the quantity names an element, that atom can be of another element from one member to the next, as the one that binds comes first. Outside metals each face has its own zero, its vacuum level, so a change of binding energy between faces includes that of their potentials, and spectra wouldn't show it as it stands. Members can differ in their site and coverage, and their own records have the known errors."], "members": [{"member": "Br", "note": "3d5/2 of Sn in Br2HOSn, bonded to O and 2 Br, and to 3 O of the surface; its own record has a doubt; its sort is unchecked against measurements", "r²SCAN": 491.84, "HSE06": 491.97, "PBEsol": 491.54}, {"member": "Me", "note": "3d5/2 of Sn in C2H7OSn, bonded to O and 2 C, and to O of the surface; its sort is unchecked against measurements", "r²SCAN": 491.83, "HSE06": 491.93, "PBEsol": 491.59}, {"member": "NMe₂", "note": "3d5/2 of Sn in C4H13N2OSn, bonded to O and 2 N, and to 3 O of the surface; its sort is unchecked against measurements", "r²SCAN": 490.78, "HSE06": 490.9, "PBEsol": 490.59}, {"member": "OMe", "note": "3d5/2 of Sn in C2H7O3Sn, bonded to 3 O, and to 2 O of the surface; its sort is unchecked against measurements", "r²SCAN": 491.77, "HSE06": 491.99, "PBEsol": 491.52}], "agreement": {"margin": 0.1, "all methods": {"on_each_member's_sign": {"agree": 4, "disagree": 0}, "on_each_pair's_order": {"agree": 3, "disagree": 0, "too_close_to_tell": 3}}, "HSE06 against r²SCAN": {"on_each_member's_sign": {"agree": 4, "disagree": 0}, "on_each_pair's_order": {"agree": 3, "disagree": 0, "too_close_to_tell": 3}, "mean_difference": 0.143, "mean_absolute_difference_as_percent_of_the_mean_size": 0.0, "mean_absolute_difference_in_changes_between_members_as_percent_of_their_mean_size": 11.4}, "PBEsol against r²SCAN": {"on_each_member's_sign": {"agree": 4, "disagree": 0}, "on_each_pair's_order": {"agree": 3, "disagree": 0, "too_close_to_tell": 3}, "mean_difference": -0.245, "mean_absolute_difference_as_percent_of_the_mean_size": 0.0, "mean_absolute_difference_in_changes_between_members_as_percent_of_their_mean_size": 10.5}}}, {"quantity": "O 1s binding energy from the clean face's vacuum level, in eV", "methods_and_checks": ["Plane-wave PAW DFT in VASP 6.6.1, as the difference of total energies with and without a core hole, corrected on a surface for the hole's periodic images. Each functional takes the same structure, which r²SCAN+rVV10 in our DFT code relaxed, mostly from a learned potential's proposal. Each element's binding energies are tied to one measured line, so the functionals' agreement on their size shows little, and it's their changes between members that test them. The runs have a frozen core, and on our test molecules r²SCAN's 2p shifts of Al, Si, P and S were on average 6 to 7% larger than all-electron PySCF's, by up to 0.6 eV, and some metals' were off by as large a share or more. A small shift whose initial- and final-state parts nearly cancel can be off by a larger one. A member with unlike atoms of an element gives the sort that its note names. Unless the quantity names an element, that atom can be of another element from one member to the next, as the one that binds comes first. Outside metals each face has its own zero, its vacuum level, so a change of binding energy between faces includes that of their potentials, and spectra wouldn't show it as it stands. Members can differ in their site and coverage, and their own records have the known errors."], "members": [{"member": "Br", "note": "1s of O in Br2HOSn, bonded to H and Sn, and to Ga of the surface; its own record has a doubt; its sort is unchecked against measurements", "r²SCAN": 537.0, "HSE06": 536.99, "PBEsol": 536.92}, {"member": "Me", "note": "1s of O in C2H7OSn, bonded to H and Sn; its sort is unchecked against measurements", "r²SCAN": 536.11, "HSE06": 536.12, "PBEsol": 536.08}, {"member": "NMe₂", "note": "1s of O in C4H13N2OSn, bonded to H and Sn; its sort is unchecked against measurements", "r²SCAN": 535.33, "HSE06": 535.32, "PBEsol": 535.35}, {"member": "OMe", "note": "1s of O in C2H7O3Sn, bonded to C and Sn, and to In of the surface; its sort is unchecked against measurements", "r²SCAN": 536.57, "HSE06": 536.61, "PBEsol": 536.58}], "agreement": {"margin": 0.1, "all methods": {"on_each_member's_sign": {"agree": 4, "disagree": 0}, "on_each_pair's_order": {"agree": 6, "disagree": 0}}, "HSE06 against r²SCAN": {"on_each_member's_sign": {"agree": 4, "disagree": 0}, "on_each_pair's_order": {"agree": 6, "disagree": 0}, "mean_difference": 0.0075, "mean_absolute_difference_as_percent_of_the_mean_size": 0.0, "mean_absolute_difference_in_changes_between_members_as_percent_of_their_mean_size": 3.1}, "PBEsol against r²SCAN": {"on_each_member's_sign": {"agree": 4, "disagree": 0}, "on_each_pair's_order": {"agree": 6, "disagree": 0}, "mean_difference": -0.02, "mean_absolute_difference_as_percent_of_the_mean_size": 0.0, "mean_absolute_difference_in_changes_between_members_as_percent_of_their_mean_size": 6.2}}}, {"quantity": "shift from the substrate's own line, of a surface atom that the species has changed, in eV", "methods_and_checks": ["Plane-wave PAW DFT in VASP 6.6.1, as the difference of total energies with and without a core hole, corrected on a surface for the hole's periodic images. Each functional takes the same structure, which r²SCAN+rVV10 in our DFT code relaxed, mostly from a learned potential's proposal. Each element's binding energies are tied to one measured line, so the functionals' agreement on their size shows little, and it's their changes between members that test them. The runs have a frozen core, and on our test molecules r²SCAN's 2p shifts of Al, Si, P and S were on average 6 to 7% larger than all-electron PySCF's, by up to 0.6 eV, and some metals' were off by as large a share or more. A small shift whose initial- and final-state parts nearly cancel can be off by a larger one. A member with unlike atoms of an element gives the sort that its note names. Unless the quantity names an element, that atom can be of another element from one member to the next, as the one that binds comes first. Outside metals each face has its own zero, its vacuum level, so a change of binding energy between faces includes that of their potentials, and spectra wouldn't show it as it stands. Members can differ in their site and coverage, and their own records have the known errors."], "members": [{"member": "Br", "note": "1s of surface O bonded to Ga and Zn, and to Sn of the species; its own record has a doubt; its sort is unchecked against measurements", "r²SCAN": 0.78, "HSE06": 0.79, "PBEsol": 0.77}, {"member": "Me", "note": "1s of surface O bonded to Ga and In, and to Sn of the species; its sort is unchecked against measurements", "r²SCAN": 1.31, "HSE06": 1.36, "PBEsol": 1.24}, {"member": "NMe₂", "note": "1s of surface O bonded to Ga and In, and to Sn of the species; its sort is unchecked against measurements", "r²SCAN": 0.36, "HSE06": 0.37, "PBEsol": 0.39}, {"member": "OMe", "note": "1s of surface O bonded to H and In, and to Sn of the species; its sort is unchecked against measurements", "r²SCAN": 1.55, "HSE06": 1.59, "PBEsol": 1.42}], "agreement": {"margin": 0.1, "all methods": {"on_each_member's_sign": {"agree": 4, "disagree": 0}, "on_each_pair's_order": {"agree": 6, "disagree": 0}}, "HSE06 against r²SCAN": {"on_each_member's_sign": {"agree": 4, "disagree": 0}, "on_each_pair's_order": {"agree": 6, "disagree": 0}, "mean_difference": 0.0275, "mean_absolute_difference_as_percent_of_the_mean_size": 2.8, "mean_absolute_difference_in_changes_between_members_as_percent_of_their_mean_size": 3.7}, "PBEsol against r²SCAN": {"on_each_member's_sign": {"agree": 4, "disagree": 0}, "on_each_pair's_order": {"agree": 6, "disagree": 0}, "mean_difference": -0.045, "mean_absolute_difference_as_percent_of_the_mean_size": 6.0, "mean_absolute_difference_in_changes_between_members_as_percent_of_their_mean_size": 13.2}}}, {"quantity": "C 1s binding energy from the clean face's vacuum level, in eV", "methods_and_checks": ["Plane-wave PAW DFT in VASP 6.6.1, as the difference of total energies with and without a core hole, corrected on a surface for the hole's periodic images. Each functional takes the same structure, which r²SCAN+rVV10 in our DFT code relaxed, mostly from a learned potential's proposal. Each element's binding energies are tied to one measured line, so the functionals' agreement on their size shows little, and it's their changes between members that test them. The runs have a frozen core, and on our test molecules r²SCAN's 2p shifts of Al, Si, P and S were on average 6 to 7% larger than all-electron PySCF's, by up to 0.6 eV, and some metals' were off by as large a share or more. A small shift whose initial- and final-state parts nearly cancel can be off by a larger one. A member with unlike atoms of an element gives the sort that its note names. Unless the quantity names an element, that atom can be of another element from one member to the next, as the one that binds comes first. Outside metals each face has its own zero, its vacuum level, so a change of binding energy between faces includes that of their potentials, and spectra wouldn't show it as it stands. Members can differ in their site and coverage, and their own records have the known errors."], "members": [{"member": "Me", "note": "1s of C in C2H7OSn, bonded to 3 H and Sn; its sort is unchecked against measurements", "r²SCAN": 289.42, "HSE06": 289.53, "PBEsol": 289.39}, {"member": "NMe₂", "note": "1s of C in C4H13N2OSn, bonded to 3 H and N; the mean of 2 at 289.64 and 2 at 290.16 in r²SCAN; its sort is unchecked against measurements", "r²SCAN": 289.9, "HSE06": 289.92, "PBEsol": 289.91}, {"member": "OMe", "note": "1s of C in C2H7O3Sn, bonded to 3 H and O; its sort is unchecked against measurements", "r²SCAN": 290.97, "HSE06": 291.05, "PBEsol": 290.82}], "agreement": {"margin": 0.1, "all methods": {"on_each_member's_sign": {"agree": 3, "disagree": 0}, "on_each_pair's_order": {"agree": 3, "disagree": 0}}, "HSE06 against r²SCAN": {"on_each_member's_sign": {"agree": 3, "disagree": 0}, "on_each_pair's_order": {"agree": 3, "disagree": 0}, "mean_difference": 0.07, "mean_absolute_difference_as_percent_of_the_mean_size": 0.0, "mean_absolute_difference_in_changes_between_members_as_percent_of_their_mean_size": 5.8}, "PBEsol against r²SCAN": {"on_each_member's_sign": {"agree": 3, "disagree": 0}, "on_each_pair's_order": {"agree": 3, "disagree": 0}, "mean_difference": -0.0567, "mean_absolute_difference_as_percent_of_the_mean_size": 0.0, "mean_absolute_difference_in_changes_between_members_as_percent_of_their_mean_size": 10.3}}}]}